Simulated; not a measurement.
{"formula": "SrCaGeS4", "space_group": "P2_1/m", "property": "effective masses", "method": {"name": "r²SCAN without spin–orbit coupling or phonons, as the bare bands' conductivity masses, averaged over each edge's carriers at 300 K", "program": "The DFT code and BoltzTraP2 26.3.1", "known_error": "In our tests against HSE06 with spin–orbit coupling, r²SCAN's mean masses were 8% off for the electrons of 12 semiconductors and 13% off for the holes of nine, which were mostly too light."}, "notes": ["A carrier's mass is the harmonic mean over directions.", "The distance to the next band is the least at one k-point, among the states within 0.1 eV of the edge.", "Coordinates of k are in the reciprocal axes of the conventional cell.", "The remaining notes are on the crystal's structure and ground state.", "The gap in r²SCAN is typically 20 to 30% too narrow, by our tests."], "structure": {"cell": {"a": 6.623, "b": 6.696, "c": 8.032, "beta": 107.45}, "sites": [["Sr", "2e", 0.2447, 0.25, 0.4373], ["Ca", "2e", 0.2737, 0.25, 0.9451], ["Ge", "2e", 0.7328, 0.25, 0.8132], ["S", "2e", 0.9242, 0.25, 0.6311], ["S", "2e", 0.9263, 0.25, 0.0863], ["S", "4f", 0.4924, 0.0026, 0.2426]], "relaxed_in": "r²SCAN", "starting_structure": "a calculated one from the Alexandria database"}, "values": {"electron_mass_mₑ": 0.9, "electron_masses_by_direction_mₑ": {"along b": 0.5, "at 6° from the normal to the bc plane": 1.1, "at 6° from c": 2.4}, "electron_density_of_states_mass_mₑ": 1.1, "effective_density_of_conduction_states_at_300_K_per_cm3": 2.8e+19, "conduction_bottom_at": "zone-boundary point k = (0.5, 0, 0)", "distance_to_the_next_conduction_band_eV": 0.06, "hole_mass_mₑ": 0.96, "hole_masses_by_direction_mₑ": {"along b": 0.39, "at 16° from [101]": 3.0, "at 5° from [10−1]": 4.5}, "hole_density_of_states_mass_mₑ": 1.4, "effective_density_of_valence_states_at_300_K_per_cm3": 4.3e+19, "valence_top_at": "Γ", "distance_to_the_next_valence_band_eV": 0.32}, "ground_state": {"method": "r²SCAN", "program": "dft", "energy_above_hull_meV_per_atom": 26, "magnetic_order": "none"}, "run_times": {"this_property": ["r²SCAN single point with band energies, 5 runs (14 atoms, 30 k-points): from 13 s (bands at 50 k-points) to 31 s (bands at 225 k-points) on 16 vCPUs, summing to 1.8 min.", "r²SCAN single point with band energies (14 atoms, 30 k-points, bands at 22 k-points): 12 s on 4 vCPUs (AMD EPYC).", "BoltzTraP2, band interpolation and Boltzmann transport (14 atoms, 5 bands, 512 irreducible k-points): 19 s on 4 vCPUs (AMD EPYC).", "Together these used 31 vCPU-minutes."]}}